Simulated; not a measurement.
{"step": "Rh(cod)(Cp)* → Rh(cyclo[CCH2CH2CHCHCH2CH2CH])(Cp)* + H*", "covered_by": "O*, 14 in the cell, or 7.9 a nm²", "abbreviations": {"cod": "1,5-cyclooctadiene, C8H12", "Cp": "cyclopentadienyl, C5H5"}, "face": "Rh(211)", "about": "Part of a network of reactions for the thermal atomic layer deposition of Rh on itself. The slab was cut from the crystal at rev-vdW-DF2's lattice (a = 3.811 Å), and is 8.4 Å thick, with its lowest 50% of atoms held. It has (111) terraces three atoms wide, between (100) steps. In rev-vdW-DF2's tests of this slab with Cl, CO and an adatom, a finer k-mesh than the energies' moved an energy of adsorption by up to 0.02 eV (1.3%), a wider cell (where the site was the same) by 0.006 eV (0.4%), and more held layers by 0.03 eV (1.7%), where the percentages are of those energies' mean size. The clean slab has no moment in rev-vdW-DF2, but r²SCAN+rVV10 has a magnetic state that is 2 meV an atom lower, which isn't used.", "method": "Plane-wave PAW DFT in our DFT code. rev-vdW-DF2 made the structures and vibrations, from starts that learned potentials proposed, and r²SCAN+rVV10, optB88-vdW and RPBE are single points on those structures. optB88-vdW is close kin to rev-vdW-DF2, so their agreement shows little. RPBE has no dispersion, so it binds large fragments too weakly, to the slab and to each other. A star marks what is adsorbed. Energies are electronic, with no zero-point energy unless they say so. PET-MAD ran with D3 dispersion. The slab is Rh120, with its lowest 60 atoms held, in a cell of 1.78 nm² by 27.5 Å, with a dipole correction. Its k-mesh is 2×2 shifted for structures and 2×2 shifted for energies, which are extrapolated from a Gaussian smearing of 0.2 eV. Each energy had a search for lower electronic states. rev-vdW-DF2's also tested for a magnet, and the other methods have spin only where it found one. In a bond or a structure the slab's atoms are marked (s) and the layer's (l), and z is from the slab's highest atom under the layer alone. Atoms count as bonded within 1.22 times the sum of their covalent radii plus 0.1 Å, and hollows of different stacking aren't told apart. Wavenumbers are with the slab held still, so by the reduced mass the stretch of a bond to one of its atoms is too low, by up to about half where that atom is much the lighter. The layer is held still too, so the stretch of a heavy atom's bond to one of its light atoms can be several times too low. The layer's copies are spectators, and whatever the equation names is added to them. Every structure has that same count, which stay whole on the slab but are arranged anew, and its energy is taken against the layer alone, as its own search arranged it, which needn't be the lowest way. What is added can squeeze the spectators into the rest of a small cell, which can cost more than on a wide face at this coverage. Only a metal atom that is added, bare or in a complex, may bond to spectators, and not if one of its ligands is their like. Any other bond to one counts as another species, and so as another step. Whether such a layer would form, or last at a process's temperature, isn't tested here. Each reactant and product is at its lowest found, in a cell of its own with the whole layer. But Rh(cod)(Cp)* was sought by landing the free molecule, so a lower form may lie behind a barrier. A path may pass through such a form, and the values still count from the given one.", "the_layer_alone_in_rev-vdW-DF2": {"copies_by_their_bonds": {"O to 3 Rh": 13, "O to 2 Rh": 1}}, "search": "The learned potential PET-MAD began 18 scans and 40 guesses with the bonds half made, tried tops in 96 further arrangements of the spectators, and refined the lowest. DFT tried 3 of its lowest paths, and a lower one may exist. Moves between sites, of the spectators too, are taken to be faster than the step.", "known_errors": ["Against 15 barriers of small molecules on Ru, Rh, Ir and NiAl, derived from measurements (three are those of functionals that match molecular beams, one of them RPBE), the mean absolute error was 0.41 eV (46% of the mean size) in rev-vdW-DF2, 0.50 (55%) in r²SCAN+rVV10, 0.35 (39%) in optB88-vdW and 0.16 (18%) in RPBE. On average rev-vdW-DF2 put the 7 from the gas 0.56 eV (77%) too low, the 5 splittings on the surface 0.29 eV (31%) too low and the 3 recombinations 0.28 eV (22%) too high. In rev-vdW-DF2, 29 differences between them of over 0.2 eV (0.87 on average) were 58% off, and 86% had the right sign. So rev-vdW-DF2 missed our pass mark (0.2 eV and 25%, with differences under 50% off and 85% right in sign). RPBE met it. Trends between faces are barely tested. No measured case had a halogen, a precursor or a large ligand, or was on Mo or a silicide.", "In all 26 whole reactions that were checked against tabulated enthalpies (of metal halides, carbonyls and RuO₄), all four methods put the way from the gaseous precursor to the film too far uphill, by a mean 1.6 to 1.9 eV a molecule (47% to 57% of the mean size). Their spread doesn't show this error, and how it's shared among the steps is unknown.", "That check is of clean faces. Among spectators only two values were checked, water's binding among O on Ru and CO's barrier to burning among O on Rh (with 0.44 of a layer, against the measured 0.5), and the mean absolute error was 0.18 eV (20% of the mean size) in rev-vdW-DF2, 0.33 (37%) in r²SCAN+rVV10, 0.18 (21%) in optB88-vdW and 0.27 (30%) in RPBE. These are too few for a pass.", "A lower arrangement may exist. A fragment that is no step's reactant has seldom had such a start.", "Of 161 random states and tops on covered faces, a search twice as long from another seed found one lower by over 0.1 eV for 29 (18%), by 1.12 eV at most, and only a higher one for 25. It found one for 1 of the 2 that had none.", "In 14 random cases with no spin in the narrower cells, VASP's r²SCAN+rVV10 gave the saddles' heights over their two ends within 0.008 eV of this program's on average (1.0% of their mean size), and 0.04 eV at worst."], "outcome": "The top is a saddle that was converged on DFT's forces, with a negative curvature along its mode. DFT relaxations from its two sides gave the structures before and after it. Those could stop at 0.05 eV/Å, so either may be a shelf and no true minimum.", "top_above_the_reactants_eV": {"covered": {"rev-vdW-DF2": 0.93, "optB88-vdW": 0.93}, "clean": {"rev-vdW-DF2": 0.34, "r²SCAN+rVV10": 0.33, "optB88-vdW": 0.42, "RPBE": 0.36}}, "top_above_the_free_molecule_eV": {"covered": {"rev-vdW-DF2": -0.14, "r²SCAN+rVV10": -0.75, "optB88-vdW": -0.16, "RPBE": 3.16, "range": "3.91 eV, 371% of their mean size (0.61 eV without RPBE)", "signs": "differ, but only by RPBE's"}, "clean": {"rev-vdW-DF2": -2.82, "r²SCAN+rVV10": -3.44, "optB88-vdW": -2.65, "RPBE": 0.55}}, "rise_of_the_top_from_the_clean_face_eV": {"rev-vdW-DF2": 2.69, "r²SCAN+rVV10": 2.69, "optB88-vdW": 2.49, "RPBE": 2.61, "range": "0.20 eV, 8% of their mean size (0.20 eV without RPBE)", "signs": "agree"}, "entrance": "PET-MAD pressed the molecule through the layer onto the slab and lifted it off in several ways, and DFT relaxed only the highest point of the lowest one or two, with the height of its centre held and springs that keep its bonds from stretching far, which can raise it. A point whose layer then moved by over 0.8 Å is passed over, so the easiest way in may be lower. It lay 3.2 Å from the slab, and at -0.61 eV against the free molecule in rev-vdW-DF2. So no clear barrier over the gas was seen, but the potential may hide one further in.", "rates": {"about": "By transition-state theory, at kT/h over the highest in free energy of the top and the two sides, with no tunnelling, diffusion or count of equivalent paths. Where two fragments meet, a constant is per site, and is to be multiplied by both coverages. The adsorbate's atoms vibrate harmonically on a rigid slab, with imaginary modes and those under 50 cm⁻¹ raised to that, which understates the entropy of what is loosely bound. They leave out the layer's own vibrations and the entropy of its arrangements. The products apart have no energy here, so no rise to them is counted.", "°C": [200, 300, 400], "forward": {"rev-vdW-DF2_zero_point_change_to_the_top_eV": -0.16, "rev-vdW-DF2_prefactor_over_the_top_at_300_°C_per_s": "1.5e+13", "log10_rate_constant_per_s": {"rev-vdW-DF2": [4.9, 6.4, 7.5], "r²SCAN+rVV10": [4.0, 5.7, 6.8], "optB88-vdW": [4.8, 6.3, 7.4], "RPBE": [8.6, 9.4, 10.1], "range": [4.6, 3.7, 3.3], "range_without_RPBE": [0.9, 0.7, 0.7]}}, "from_the_gas": {"about": "Of an ideal gas that is trapped at every collision, and then either leaves or takes this step, on 15 sites a nm². It assumes a free way to where the path begins, which may be a ready hole in the layer, so the real chance may be orders of magnitude lower.", "collisions_per_site_and_s_at_10_Pa": [4900.0, 4400.0, 4100.0], "log10_chance_per_collision_if_the_way_in_is_free": {"rev-vdW-DF2": [-3.6, -4.0, -4.3], "r²SCAN+rVV10": [0.0, 0.0, -0.2], "optB88-vdW": [-3.4, -3.8, -4.1], "RPBE": [-38.7, -33.0, -29.0], "range": [38.7, 33.0, 28.8], "range_without_RPBE": [3.6, 4.0, 4.1]}}}, "in_rev-vdW-DF2": {"apart": {"Rh(cod)(Cp)*": "Rh to 5 Rh; C to 1 Rh (×5)"}, "along_the_path": {"before": {"eV_against_the_top_on_the_structures_mesh": -0.47, "parting_C2–H3_Å": 1.1, "bonded": "Rh to 3 Rh; C to 1 Rh (×3)"}, "top": {"eV_against_the_top_on_the_structures_mesh": 0.0, "parting_C2–H3_Å": 1.58, "bonded": "Rh to 3 Rh; C to 1 Rh (×4); H to 2 Rh"}, "after": {"eV_against_the_top_on_the_structures_mesh": -0.11, "parting_C2–H3_Å": 2.13, "bonded": "Rh to 3 Rh; C to 1 Rh (×4); H to 3 Rh"}}, "at_the_top": {"bonds_to_the_slab_Å": {"Rh1–Rh(s)": [2.76, 2.78, 2.84], "C2–Rh(s)": [2.15], "H3–Rh(s)": [1.73, 1.92], "C22–Rh(s)": [2.17], "C24–Rh(s)": [2.17], "C30–Rh(s)": [2.26]}, "own_bonds_Å": {"Rh1–C2": 2.12, "Rh1–C4": 2.2, "C2–C4": 1.42, "C4–C6": 1.51, "C6–C9": 1.54, "Rh1–C12": 2.19, "C9–C12": 1.52, "Rh1–C14": 2.17, "C12–C14": 1.41, "C14–C16": 1.5, "C2–C19": 1.52, "C16–C19": 1.54, "C22–C24": 1.48, "Rh1–C26": 2.18, "C24–C26": 1.47, "Rh1–C28": 2.18, "C26–C28": 1.44, "C22–C30": 1.43, "C28–C30": 1.45}, "bader_charge_e": 0.38, "bader_charges_e": {"Rh1": 0.43, "C2": -0.24, "C4": -0.07, "C6": 0.05, "C9": 0.05, "C12": -0.08, "C14": -0.06, "C16": 0.05, "C19": 0.02, "C22": -0.09, "C24": -0.08, "C26": -0.09, "C28": -0.07, "C30": -0.07}, "work_function_eV": {"the_layer_alone": 5.82, "with_it": 4.6}, "wavenumbers_cm-1": "640i 67 73 93 106 126 144 145 169 189 190 225 254 289 310 324 349 358 372 381 424 470 526 556 571 574 592 669 676 754 770 780 782 785 798 814 816 841 863 866 875 887 892 935 953 964 970 979 1014 1020 1031 1041 1049 1085 1130 1157 1170 1190 1207 1224 1236 1260 1264 1283 1289 1312 1314 1315 1337 1353 1375 1384 1398 1409 1424 1455 1459 2712 2899 2906 2949 2954 2962 2965 2990 3023 3030 3035 3051 3090 3097 3103 3119", "to_the_nearest_spectators_Å": ["H5–O(l) 2.00", "H23–O(l) 2.63", "H25–O(l) 2.84"], "structure_Å": "Rh1 0.00 0.00 1.95; C2 -1.91 -0.58 1.25; H3 -2.37 -1.25 -0.10; C4 -1.46 -1.64 2.07; H5 -1.02 -2.52 1.60; C6 -1.92 -1.88 3.49; H7 -1.22 -2.62 3.93; H8 -2.91 -2.37 3.49; C9 -1.92 -0.61 4.36; H10 -1.71 -0.88 5.40; H11 -2.92 -0.14 4.36; C12 -0.89 0.42 3.90; H13 -0.06 0.59 4.60; C14 -1.19 1.47 3.01; H15 -0.59 2.38 3.06; C16 -2.53 1.63 2.35; H17 -3.28 2.01 3.08; H18 -2.46 2.41 1.57; C19 -3.03 0.32 1.72; H20 -3.66 0.60 0.85; H21 -3.69 -0.24 2.41; C22 3.20 -0.17 1.17; H23 4.18 -0.28 0.71; C24 2.62 1.16 1.48; H25 3.22 2.07 1.35; C26 1.81 0.96 2.69; H27 1.56 1.77 3.36; C28 1.83 -0.43 3.05; H29 1.60 -0.85 4.03; C30 2.65 -1.13 2.07; H31 3.05 -2.13 2.22; Rh(s) -1.00 -0.37 -0.68; Rh(s) 1.18 1.38 -0.13; Rh(s) 1.64 -1.20 0.05; Rh(s) -2.74 -2.13 -1.77; O(l) 0.72 -2.82 0.67; O(l) 6.58 0.81 0.64; O(l) 3.68 4.46 -0.10"}}, "notes": ["In RPBE the reactant lies above the free molecule at this structure, so barriers and rates from that state mean little there."], "doubts": ["Some of these results are doubtful; see the notes after them."], "notes_on_the_results": {"doubts": ["Rh(cod)(Cp)*, with the layer, moves an atom of the slab by about 0.81 Å, so it doesn't simply lie on the face as that was cut.", "Rh(cod)(Cp)* has a ring that lies on the surface, and holds its Rh by only one carbon, so it's well on the way to splitting.", "Rh(cod)(Cp)* on the clean face has a ring that lies on the slab, and holds its Rh by only one carbon, so it's well on the way to splitting."]}, "run_times": ["a search for a fragment's layers with the learned potential PET-MAD (160 atoms): 5,590 s on 16 vCPUs (Intel Xeon).", "anneals by molecular dynamics, and relaxations with a learned potential, and not DFT (134 atoms): 45 s on one shared H100.", "relaxations with a learned potential, and not DFT (134 atoms): 1 s on one shared H100.", "rev-vdW-DF2 relaxation of a slab in our DFT code, 5 runs (134 atoms): 181 to 1,100 s each on 16 vCPUs (AMD EPYC, Intel Xeon).", "rev-vdW-DF2 single point on a slab in our DFT code, with a search for lower electronic states, 4 runs (134 to 165 atoms): 84 to 604 s each on 16 vCPUs (AMD EPYC).", "a search for a fragment's poses with the learned potential PET-MAD (151 atoms): 1,930 s on 16 vCPUs (Intel Xeon).", "a search for a step's saddles with the learned potential PET-MAD, 2 runs (151 to 165 atoms): 1,233 to 1,799 s each on 16 vCPUs (AMD EPYC, Intel Xeon).", "a search for a fragment's poses among spectators with the learned potential PET-MAD (165 atoms): 2,946 s on 16 vCPUs (AMD EPYC).", "rev-vdW-DF2 search for a saddle and its ends in our DFT code, with the learned potential PET-MAD choosing the steps (165 atoms): 5,295 s on 16 vCPUs (Intel Xeon).", "r²SCAN+rVV10 single point on a slab in our DFT code, with a search for lower electronic states, 2 runs (134 to 165 atoms): 334 to 945 s each on 16 vCPUs (AMD EPYC, Intel Xeon).", "optB88-vdW single point on a slab in our DFT code, with a search for lower electronic states, 2 runs (134 to 165 atoms): 98 to 192 s each on 16 vCPUs (AMD EPYC).", "RPBE single point on a slab in our DFT code, with a search for lower electronic states, 2 runs (134 to 165 atoms): 69 to 92 s each on 16 vCPUs (AMD EPYC).", "rev-vdW-DF2 force constants of an adsorbate by finite differences in our DFT code, 6 runs (165 atoms): 1,551 to 5,803 s each on 16 vCPUs (AMD EPYC, Intel Xeon)."]}